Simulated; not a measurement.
{"formula": "Li4FeAlO6", "space_group": "C2", "property": "electric field gradients and quadrupole couplings", "method": {"name": "r²SCAN+U (U = 2.5 eV on Fe)", "program": "dft", "known_error": "In our tests on 74 crystals, none a known magnet or with a U, 83 quadrupole couplings lay typically 10% from the measured ones, but small ones can be far off, and in four salts with nearly degenerate d orbitals Fe's Mössbauer splittings were mostly 1.6 to 3 times too large."}, "notes": ["The gradients are for atoms at rest. Vzz is the tensor's principal value of largest size. A coupling is the size of eQVzz/h, for the isotope's tabulated quadrupole moment Q (Stone, IAEA, INDC(NDS)-0833, 2021). A site's number counts its element's sites in the structure's order.", "The gradients are those of the magnetic state, whose order, uneven filling of the orbitals or slight distortion can give a site a gradient or an asymmetry that the structure's symmetry forbids. Where it makes a site's atoms differ, the largest is given. An NQR line leaves out the hyperfine field of that order, which would split it.", "The remaining notes are on the crystal's structure and ground state.", "In our tests on oxides, the gap in r²SCAN with a U missed measured ones by 0.5 eV on average, and was about as often too wide as too narrow.", "r²SCAN+U can choose the wrong magnetic order, or give one to a crystal that really has none."], "caution": "Some of these results are doubtful; see the notes after them.", "values": {"sites": {"Li1": {"Vzz_1e21_V_per_m2": -0.024, "asymmetry": 0.4, "isotope": "7Li", "quadrupole_coupling_size_MHz": 0.023, "highest_NQR_line_MHz": 0.012}, "Li2": {"Vzz_1e21_V_per_m2": 0.14, "asymmetry": 0.3, "isotope": "7Li", "quadrupole_coupling_size_MHz": 0.136, "highest_NQR_line_MHz": 0.069}, "Li3": {"Vzz_1e21_V_per_m2": -0.139, "asymmetry": 0.08, "isotope": "7Li", "quadrupole_coupling_size_MHz": 0.135, "highest_NQR_line_MHz": 0.067}, "Li4": {"Vzz_1e21_V_per_m2": 0.01, "asymmetry": 0.42, "isotope": "7Li", "quadrupole_coupling_size_MHz": 0.01, "highest_NQR_line_MHz": 0.0051}, "Fe": {"Vzz_1e21_V_per_m2": 0.65, "asymmetry": 0.81}, "Al": {"Vzz_1e21_V_per_m2": 0.29, "asymmetry": 0.33, "Vzz_axis": "at 62° to its shortest bond (to O)", "isotope": "27Al", "quadrupole_coupling_size_MHz": 1.04, "highest_NQR_line_MHz": 0.307}, "O1": {"Vzz_1e21_V_per_m2": 9.39, "asymmetry": 0.28, "isotope": "17O", "quadrupole_coupling_size_MHz": 5.81, "highest_NQR_line_MHz": 1.72}, "O2": {"Vzz_1e21_V_per_m2": 9.86, "asymmetry": 0.23, "isotope": "17O", "quadrupole_coupling_size_MHz": 6.1, "highest_NQR_line_MHz": 1.81}, "O3": {"Vzz_1e21_V_per_m2": 10.3, "asymmetry": 0.21, "isotope": "17O", "quadrupole_coupling_size_MHz": 6.38, "highest_NQR_line_MHz": 1.9}}}, "structure": {"cell": {"a": 4.883, "b": 8.449, "c": 4.984, "beta": 109.3}, "sites": [["Li", "2a", 0, 0, 0], ["Li", "2a", 0, 0.3216, 0], ["Li", "2a", 0, 0.6757, 0], ["Li", "2b", 0, 0.1634, 0.5], ["Fe", "2b", 0, 0.831, 0.5], ["Al", "2b", 0, 0.4969, 0.5], ["O", "4c", 0.2146, 0.6653, 0.7254], ["O", "4c", 0.242, 0.8424, 0.2791], ["O", "4c", 0.2491, 0.4816, 0.2774]], "relaxed_in": "r²SCAN+U (U = 2.5 eV on Fe)", "starting_structure": "a calculated one from the Open Quantum Materials Database"}, "ground_state": {"method": "r²SCAN+U", "program": "dft", "energy_above_hull_meV_per_atom": 0, "magnetic_order": "antiferromagnetic", "kind_of_order_is_decided_in_this_method": false}, "notes_on_the_results": {"notes": ["By Löwdin's projections, Al's p orbital along the axis of Vzz holds 0.45 electrons, and the two across it 0.46 each on average. These counts move charge from anions to cations, so they compare only between sites with like neighbours, and to about 0.03 electron. In our tests an imbalance of under 0.2 electron followed the gradient poorly.", "Where the asymmetry is near 1, Vzz's sign and axis say little.", "The remaining notes are on the crystal's structure and ground state.", "The magnetic order is undecided, since the lowest states are too close to rank with confidence.", "The gap depends on the order: in r²SCAN+U and on the same k-points, another state, with a net moment of 3.0 μB per formula unit, has a gap that is 0.28 eV narrower."]}, "run_times": {"this_property": ["r²SCAN+U single point with electric field gradients (24 atoms, 256 k-points, spin-polarised): 2.3 min on 16 vCPUs (Intel Xeon).", "r²SCAN+U single point (24 atoms, 256 k-points, spin-polarised): 27 s on 16 vCPUs (AMD EPYC).", "Together these used 44 vCPU-minutes."]}}